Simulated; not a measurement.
{"property": "binding of a point defect to a dislocation", "host": "InP", "host_structure": "zinc-blende", "dislocation": "Lomer edge dislocation", "burgers_vector": "1/2⟨110⟩, 4.18 Å long", "line": "⟨110⟩", "glide_plane": "{001}", "core": "P core", "form": "5/7 ring (rings as seen along the line)", "defect": "As in place of In", "series": ["Substitutes for In, and its vacancy, at the Lomer edge dislocation (P core) in InP, by defect", "As in place of In at the dislocations of InP, by dislocation"], "definition": "The defect's energy in the perfect crystal less that at its best place found at the core, each over the same cell without it, so that a positive value means attraction. The defect is defined by the atoms added and removed, and may take any shape. The main value has the Fermi level at the middle of each method's own gap, and on each side the charge that HSE06 makes stable there, among those found. The cores' own bands keep their filling.", "cell": "A periodic cell of 560 atoms, 16.7 Å long along the line, has two straight dislocations of opposite sign. Each lies 21 Å from the nearest other, and the cell was strained to cancel its mean stress, except along the line. The two cores are chemically unlike, and can carry opposite charges, which shifts each one's electrostatic potential. One dislocation takes the defect.", "method": "Plane-wave PAW DFT in our DFT code, at 0 K, with no vibrations or spin–orbit coupling. Every run has a cutoff of 330 eV (the middle of its fade, and below the program's default for many elements) and Gaussian smearing of 0.01 eV. r²SCAN relaxed the structures, at its own lattice. The values in HSE06 and a dielectric-dependent r²SCAN hybrid (10.3% exact exchange, which is 1/ε∞ in r²SCAN) are single points on those. Each supercell's energy follows our DFT code's search for lower electronic states, magnetic ones included. The reference is a perfect supercell of 576 atoms with the same length along the line. Forces are under 0.02 eV/Å, at the k-point (¼, ¼, ¼). Charged cells have Kumagai and Oba's correction, with r²SCAN's static permittivity (a mean of 12.7), and the two cells are aligned by the potential at the atoms farthest from the cores. A charge counts only where our own test finds its carriers bound to the defect, and not spread through the cell or along a core. A carrier that only a hybrid's own relaxation would trap is missed.", "search": "At the core the learned potential PET-MAD made 55 relaxations, from unlike sites and from random leaps. At each charge of the main search another learned potential relaxed 35 starts. DFT relaxed 18 structures: the lowest of those and some sites picked for their strain or bonding, and at other charges its own lowest and some with a bond opened. The perfect crystal was searched likewise, with 13 in DFT.", "known_errors": "This kind of calculation missed its small check against measurements. In Si, r²SCAN binds neutral O 44% and neutral B 90% more strongly than measured, and neutral Au 53% more weakly, though measurements average over sites. A weaker check of sites, mostly against images of nitride alloys, passed with 9 of 10: in eight cases in GaN, AlN and diamond (four from one experiment) r²SCAN puts the solute on the observed side of the core, as its size alone would, and in GaN it picks the dislocation that gathers more Al, but not the one that gathers more Mg. Binding energies in other hosts, and the charge levels, are unchecked. In 15 repeats, a cell with 1.8 times the atoms changed r²SCAN's binding by 0.025 eV (3%) on average, and by up to 0.08 eV (20%) for a charged dopant in GaAs. In 5, a longer line changed it by 0.016 eV (1%) on average. In 29 random cases, two searches from different seeds, one twice as wide and neither with exchanges of atoms, gave main values within 0.05 eV in 25. For a vacancy and an interstitial in SiC they differed by 0.6 and 0.7 eV (19 and 66%). In 6 cases the energy at some charge differed by over 0.1 eV, so the other charges and the levels are less sure. On 67 bindings in 14 semiconductors, r²SCAN in VASP differed by 0.024 eV (2%) on average, and at most by 0.18 eV (43%), for Cu in InP. That leaves out five in which VASP ended in another spin state, and those in which it gave no value. In 58 tests of r²SCAN, PBEsol and RPBE on small cells, these settings gave forces within 0.5% of those at 600 eV with the default cores.", "doubts": ["Some of these results are doubtful; see the notes after them."], "charge": {"at_the_core": 0, "in_the_perfect_crystal": 1}, "binding_energy_eV": {"r²SCAN": 0.91, "HSE06": 0.82, "dielectric-dependent r²SCAN hybrid": 0.9}, "by_charge": {"+2": {"r²SCAN at the core": "4 P at 2.31 Å, 0.0 μB", "r²SCAN in the perfect crystal": "4 P at 2.38 Å, 0.0 μB"}, "+1": {"r²SCAN at the core": "4 P at 2.35–2.41 Å, 1.0 μB", "r²SCAN in the perfect crystal": "4 P at 2.47–2.48 Å, 1.0 μB"}, "0": {"r²SCAN at the core": "4 P at 2.32–2.66 Å, 0.0 μB", "r²SCAN in the perfect crystal": "4 P at 2.55 Å, 0.0 μB", "binding_eV": {"r²SCAN": 1.04, "HSE06": 1.05}}, "−1": {"r²SCAN at the core": "not calculated", "r²SCAN in the perfect crystal": "3 P at 2.47–2.48 Å, 1.0 μB, and metastable, as freeing carriers to a band gains 0.71 eV"}, "−2": {"r²SCAN at the core": "leaves electrons in a band", "r²SCAN in the perfect crystal": "leaves electrons in a band"}}, "charge_levels": {"about": "Transitions between the charges that count, in eV above the perfect crystal's valence edge, so with no shallow, hydrogen-like ones. HSE06 has only the charges that r²SCAN makes stable, or nearly so, in or near its gap, at the core or in the crystal. The core's are given only within the window in which the clean core stays neutral, as judged by the clean array's bands and by opening a bond to trap two carriers.", "r²SCAN": {"crystal's_gap": 1.03, "in_the_perfect_crystal": {"+2/+1": 0.32}, "window": [0.37, 0.61], "at_the_core": "none found", "binding_eV_with_the_Fermi_level_at_the_window's_ends": [0.76, 1.0]}, "HSE06": {"crystal's_gap": 1.36, "in_the_perfect_crystal": {"+1/0": 0.91}, "window": [0.91], "at_the_core": {"+2/0": 0.56}, "binding_eV_with_the_Fermi_level_at_the_window's_ends": [1.05]}}, "by_place": {"about": "r²SCAN's binding at each unlike place that it relaxed, with the charge 0 there and in the perfect crystal. ", "columns": ["x from the core's middle (Å)", "y", "the clean site's volume (% over the crystal's)", "nearest atoms", "binding (eV)"], "rows": [[-2.0, 1.5, -5.1, "4 P at 2.32–2.66 Å", 1.04], [-1.8, 1.6, -5.1, "3 P at 2.29–2.49 Å", 0.94], [0.0, -4.6, 14.6, "4 P at 2.46–2.86 Å", 0.43], [0.0, 4.4, -8.1, "4 P at 2.37–2.47 Å", 0.26], [-10.3, 7.0, -0.2, "4 P at 2.41–2.68 Å", 0.22, "between the dislocations"], [1.1, 3.9, -8.1, "3 P at 2.31–2.33 Å", -0.11]]}, "structures_in_r²SCAN": {"about": "Of the main states. Atoms are given in Å from the guest, with z along the line, and at the core y normal to {001}. The crystal's nearest neighbours are 2.56 Å apart. A Löwdin charge depends on its basis, and suits only a comparison of the two places.", "clean_core": {"period_ang": 4.18, "in_8.35_ang_of_line": {"rings_of_3_4_5_or_7_atoms": {"5": 4, "7": 4}, "atoms_without_their_four_usual_neighbours": {"P bonded to 3 In and 1 P": 4}}, "shortest_and_longest_bonds_ang": {"In–P": [2.47, 2.72], "P–P": [2.23, 2.23]}, "least_and_greatest_bond_angle_deg": [92, 129]}, "at_the_core": {"ang_from_the_core's_middle": 2.5, "side": "the extra half-plane's (compressed)", "clean_site's_Voronoi_volume_percent_over_the_crystal's": -5.1, "clean_site's_neighbours": {"P": 4}, "nearest_atoms": "4 P at 2.32–2.66 Å", "ang_off_its_site": 0.24, "host_atoms_that_moved_over_0.3_bonds": 0, "Lowdin_charge_e": 0.24, "moment_added_to_the_cell_muB": 0.0, "atoms": ["As 0.00 0.00 0.00", "P 1.70 1.57 0.00", "P -1.86 1.56 0.00", "P 0.92 -1.21 -2.18", "P 0.92 -1.21 2.18", "In -3.55 -0.29 0.00", "In 3.68 0.03 0.00", "In -0.72 -3.21 -2.09", "In -0.72 -3.21 2.09", "P 3.10 -1.27 2.16", "P 3.10 -1.27 -2.16", "P -3.00 -1.75 -2.08", "P -3.00 -1.75 2.08", "In 1.87 3.09 2.04", "In 1.87 3.09 -2.04", "In -2.06 2.94 2.11", "In -2.06 2.94 -2.11", "In 0.20 0.15 -4.23", "In 0.20 0.15 4.23"]}, "in_the_perfect_crystal": {"nearest_atoms": "4 P at 2.47–2.48 Å", "ang_off_its_site": 0.0, "host_atoms_that_moved_over_0.3_bonds": 0, "Lowdin_charge_e": 0.35, "moment_added_to_the_cell_muB": 1.0, "guest's_Hirshfeld_moment_muB": 0.09, "charge_correction_eV": 0.06, "atoms": ["As 0.00 0.00 0.00", "P 0.00 2.47 0.00", "P -2.33 -0.82 0.00", "P 1.17 -0.82 -2.03", "P 1.17 -0.82 2.03", "In -2.38 -3.42 0.00", "In 1.19 -3.42 -2.06", "In 1.19 -3.42 2.07", "In -1.22 3.39 -2.11", "In -1.22 3.39 2.11", "In 3.63 0.02 -2.07", "In 2.44 3.39 0.00", "In -3.60 0.02 2.11", "In -3.60 0.02 -2.11", "In 3.63 0.02 2.07", "In -0.03 0.02 -4.18", "In -0.03 0.02 4.18"]}}, "notes_on_the_results": {"doubts": ["So whatever happens over about 5 Å from a core may owe more to the cell than to a lone dislocation."]}, "run_times": ["r²SCAN relaxation of the host alone in the dipole's cell, with a search for lower electronic states, in our DFT code (560 atoms): 52 s on one H200.", "a search of a defect's sites and shapes, with the learned potential PET-MAD, 2 runs (560 to 576 atoms): 217 to 232 s each on 16 vCPUs (AMD EPYC, Intel Xeon).", "r²SCAN relaxation of the defect in the dipole's cell, with a search for lower electronic states, in our DFT code, 18 runs (560 atoms): 53 to 160 s each on one H100.", "relaxations with a learned potential, and not DFT, 9 runs (560 to 576 atoms): 3 to 15 s each on one shared H100.", "HSE06 single point of the defect in the dipole's cell, with a search for lower electronic states, in our DFT code, 3 runs (560 atoms): 125 to 136 s each on one H100.", "HSE06 single point of the host alone in the dipole's cell, with a search for lower electronic states, in our DFT code (560 atoms): 99 s on one H200.", "r²SCAN relaxation of carriers that the clean core traps, in the dipole's cell, with a search for lower electronic states, in our DFT code, 2 runs (560 atoms): 76 to 107 s each on one H200.", "dielectric-dependent r²SCAN hybrid single point of the defect in the dipole's cell, with a search for lower electronic states, in our DFT code (560 atoms): 170 s on one H100.", "dielectric-dependent r²SCAN hybrid single point of the host alone in the dipole's cell, with a search for lower electronic states, in our DFT code (560 atoms): 132 s on one H200.", "r²SCAN relaxation of the host alone in the perfect supercell, with a search for lower electronic states, in our DFT code (576 atoms): 46 s on one H100.", "r²SCAN relaxation of the defect in the perfect supercell, with a search for lower electronic states, in our DFT code, 13 runs (576 atoms): 53 to 323 s each on one H100.", "HSE06 single point of the defect in the perfect supercell, with a search for lower electronic states, in our DFT code, 3 runs (576 atoms): 137 to 148 s each on one H100.", "HSE06 single point of the host alone in the perfect supercell, with a search for lower electronic states, in our DFT code (576 atoms): 111 s on one H200.", "dielectric-dependent r²SCAN hybrid single point of the defect in the perfect supercell, with a search for lower electronic states, in our DFT code (576 atoms): 182 s on one H100.", "dielectric-dependent r²SCAN hybrid single point of the host alone in the perfect supercell, with a search for lower electronic states, in our DFT code (576 atoms): 148 s on one H200."]}